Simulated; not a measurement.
{"series": "Films of LuCu2In (space group Fm-3m) with diffuse faces", "what_changes": "the face and the current's direction", "about": "These values are gathered from the members' own records, and the series may have further members that aren't given here. A pair of members is compared in the methods that have both. The methods disagree on it if two put it in opposite orders, each by more than any stated margin, and it's otherwise too close to tell if one is within that margin. Signs are counted likewise. A percentage is null where the mean size is within the margin. Agreement between methods doesn't show that they're right.", "quantities": [{"quantity": "the resistivity at 10 nm and 295 K, in µΩ cm", "methods_and_checks": ["Plane-wave PAW DFT, on perfect crystals, each at its functional's own 0 K lattice. Each film or square line is a flawless single crystal at 295 K, with the bulk's bands, and with walls that are assumed to scatter every electron diffusely. Grain boundaries, liners, surface states and confinement are left out, so the narrowest widths only show that model's limit. It's solved in the relaxation-time approximation, in which each state takes the transport time of the nearest patch of the Fermi surface in the bulk's full Boltzmann solution for scattering by phonons. A mean is over 192 evenly spread orientations, as for long grains in series. This model passed its lab check on elemental metals' films. With diffuse faces the main method differed from 16 measured rises in resistivity of thin single-crystal films, of 6 elemental metals and nearly all from one laboratory, by 39% on average (12 too low), where our limit for passing is 50%, and gave about half of the one magnet's. It differed from 12 less certain values by a factor of 1.5 on average. An earlier study of this model missed a stricter limit on more films. Lines are unchecked. No compound has a firm check. The indices count a conventional cell whose a, b and c are 6.49, 6.49 and 6.49 Å."], "members": [{"member": "(001), with the current along [110]", "r²SCAN": 19.4, "PBEsol": 19.2, "RPBE": 20.8, "r²SCAN with spin–orbit coupling": 19.7}, {"member": "(001), with the current at right angles to [110]", "r²SCAN": 19.4, "PBEsol": 19.2, "RPBE": 20.8, "r²SCAN with spin–orbit coupling": 19.7}, {"member": "(110), with the current along [1-10]", "r²SCAN": 21.9, "PBEsol": 21.3, "RPBE": 22.5, "r²SCAN with spin–orbit coupling": 22.1}, {"member": "(110), with the current at right angles to [1-10]", "r²SCAN": 18.3, "PBEsol": 18.2, "RPBE": 19.8, "r²SCAN with spin–orbit coupling": 18.6}, {"member": "(111), with the current along [10-1]", "r²SCAN": 22.8, "PBEsol": 22.2, "RPBE": 23.6, "r²SCAN with spin–orbit coupling": 23.0}, {"member": "(111), with the current at right angles to [10-1]", "r²SCAN": 22.8, "PBEsol": 22.2, "RPBE": 23.6, "r²SCAN with spin–orbit coupling": 23.0}], "agreement": {"margin": 0.2, "all methods": {"on_each_member's_sign": {"agree": 6, "disagree": 0}, "on_each_pair's_order": {"agree": 13, "disagree": 0, "too_close_to_tell": 2}}, "PBEsol against r²SCAN": {"on_each_member's_sign": {"agree": 6, "disagree": 0}, "on_each_pair's_order": {"agree": 13, "disagree": 0, "too_close_to_tell": 2}, "mean_difference": -0.383, "mean_absolute_difference_as_percent_of_the_mean_size": 1.8, "mean_absolute_difference_in_changes_between_members_as_percent_of_their_mean_size": 11.6}, "RPBE against r²SCAN": {"on_each_member's_sign": {"agree": 6, "disagree": 0}, "on_each_pair's_order": {"agree": 13, "disagree": 0, "too_close_to_tell": 2}, "mean_difference": 1.08, "mean_absolute_difference_as_percent_of_the_mean_size": 5.2, "mean_absolute_difference_in_changes_between_members_as_percent_of_their_mean_size": 19.6}, "r²SCAN with spin–orbit coupling against r²SCAN": {"on_each_member's_sign": {"agree": 6, "disagree": 0}, "on_each_pair's_order": {"agree": 13, "disagree": 0, "too_close_to_tell": 2}, "mean_difference": 0.25, "mean_absolute_difference_as_percent_of_the_mean_size": 1.2, "mean_absolute_difference_in_changes_between_members_as_percent_of_their_mean_size": 2.6}}}]}